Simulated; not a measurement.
{"formula": "LaAu(CO3)2", "space_group": "C2/c", "property": "elastic stiffness", "method": {"name": "r²SCAN, from the stresses under strains of about 1% with the atoms relaxed, at 0 K", "program": "dft", "known_error": "In our tests of r²SCAN on semiconductors and insulators without moments, the bulk modulus was typically 6% from the measured one (167 crystals), and the shear modulus 4%, mostly too high (57)."}, "notes": ["The constants are the independent ones, in Voigt's notation, with x along a and y in the plane of a and b.", "The first three moduli are a polycrystal's, as Hill's means of Reuss's and Voigt's bounds, and they give the sound speeds and the Debye temperature. The hydrostatic bulk modulus is a single crystal's, in the limit of zero pressure. The minimum conductivity is Cahill's estimate of what vibrations alone would carry in the same solid fully disordered, at high temperature, and isn't the crystal's.", "An elastically stable crystal can still have unstable vibrations.", "The values leave out spin–orbit coupling.", "The remaining notes are on the crystal's structure and ground state.", "In our tests on compounds of Rh, Ir, Pd, Pt or Au with oxygen or a halogen, the gap in r²SCAN was typically 30 to 50% narrower than HSE06's, which may itself be too wide.", "With spin–orbit coupling a gap in r²SCAN is usually too narrow, so it needn't be nearer the real one than the gap without."], "caution": "Some of these results are doubtful; see the notes after them.", "values": {"bulk_modulus_GPa": 73.5, "shear_modulus_GPa": 20.3, "young_modulus_GPa": 55.7, "poisson_ratio": 0.37, "elastically_stable": true, "elastic_constants_GPa": {"C11": 96.5, "C12": 80.8, "C13": 43.3, "C22": 76.5, "C23": 36.0, "C33": 232, "C44": 6.0, "C55": 19.0, "C66": 63.3, "C15": -3.3, "C25": -5.4, "C35": 45.7, "C46": -0.5}, "density_g_per_cm3": 5.24, "hydrostatic_bulk_modulus_GPa": 66.5, "bulk_modulus_bounds_GPa": [66.5, 80.6], "shear_modulus_bounds_GPa": [6.6, 34.0], "universal_anisotropy_index": 21, "bulk_over_shear_modulus": 3.63, "young_moduli_along_x_y_z_GPa": [10.8, 8.1, 90.0], "linear_compressibilities_along_x_y_z_per_TPa": [-5.69, 16.9, 3.79], "longitudinal_sound_speed_km_per_s": 4.38, "transverse_sound_speed_km_per_s": 1.97, "mean_sound_speed_km_per_s": 2.22, "debye_temperature_K": 271, "minimum_lattice_thermal_conductivity_W_per_m_K": 0.78}, "structure": {"cell": {"a": 9.75, "b": 9.218, "c": 7.805, "beta": 124.48}, "sites": [["La", "4e", 0, 0.0831, 0.25], ["Au", "4e", 0, 0.5907, 0.25], ["C", "8f", 0.24, 0.3646, 0.205], ["O", "8f", 0.1239, 0.0923, 0.6278], ["O", "8f", 0.1446, 0.2748, 0.2062], ["O", "8f", 0.2141, 0.4241, 0.0366]], "relaxed_in": "r²SCAN", "starting_structure": "a calculated one from the Alexandria database"}, "ground_state": {"method": "r²SCAN", "program": "dft", "energy_above_hull_meV_per_atom": 64, "magnetic_order": "none"}, "notes_on_the_results": {"notes": ["The crystal is so anisotropic that its polycrystal's shear modulus, and what follows from that, is only a rough guide."]}, "run_times": {"this_property": ["r²SCAN relaxation in a fixed cell for the elastic constants, 9 runs (20 atoms, 75 k-points): from 9 s (1 step) to 38 s (6 steps) on 16 vCPUs (Intel Xeon), summing to 4.0 min."]}}